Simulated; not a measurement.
{"formula": "CaAu2Al3", "space_group": "C2/m", "property": "electric field gradients and quadrupole couplings", "method": {"name": "r²SCAN", "program": "dft", "known_error": "These runs use's own PAW data, which differ from the ground state's."}, "notes": ["The gradients are for atoms at rest. Vzz is the tensor's principal value of largest size. A coupling is the size of eQVzz/h, for the isotope's tabulated quadrupole moment Q (Stone, IAEA, INDC(NDS)-0833, 2021). A site's number counts its element's sites in the structure's order.", "Spin–orbit coupling is left out, which can move the gradients at and beside Au. In our tests it moved some heavy elements' by next to nothing, and Bi's in Bi₂Se₃ by over half."], "caution": "Some of these results are doubtful; see the notes after them.", "structure": {"cell": {"a": 15.094, "b": 4.228, "c": 8.383, "beta": 114.41}, "sites": [["Ca", "4i", 0.1411, 0, 0.0866], ["Au", "4i", 0.1746, 0, 0.6361], ["Au", "4i", 0.488, 0, 0.8277], ["Al", "4i", 0.0135, 0, 0.346], ["Al", "4i", 0.3245, 0, 0.5559], ["Al", "4i", 0.3685, 0, 0.2448]], "relaxed_in": "r²SCAN", "starting_structure": "a calculated one from the Alexandria database"}, "values": {"sites": {"Ca": {"Vzz_1e21_V_per_m2": 1.86, "asymmetry": 0.05, "isotope": "43Ca", "quadrupole_coupling_size_MHz": 1.84, "highest_NQR_line_MHz": 0.393}, "Au1": {"Vzz_1e21_V_per_m2": -12.4, "asymmetry": 0.85, "Vzz_axis": "along b", "isotope": "197Au", "quadrupole_coupling_size_MHz": 164, "highest_NQR_line_MHz": 91.1}, "Au2": {"Vzz_1e21_V_per_m2": -13.3, "asymmetry": 0.28, "Vzz_axis": "towards a neighbouring Au", "isotope": "197Au", "quadrupole_coupling_size_MHz": 176, "highest_NQR_line_MHz": 89.1}, "Al1": {"Vzz_1e21_V_per_m2": 1.55, "asymmetry": 0.59, "isotope": "27Al", "quadrupole_coupling_size_MHz": 5.51, "highest_NQR_line_MHz": 1.56}, "Al2": {"Vzz_1e21_V_per_m2": -0.4, "asymmetry": 0.85, "isotope": "27Al", "quadrupole_coupling_size_MHz": 1.42, "highest_NQR_line_MHz": 0.385}, "Al3": {"Vzz_1e21_V_per_m2": 4.0, "asymmetry": 0.27, "isotope": "27Al", "quadrupole_coupling_size_MHz": 14.2, "highest_NQR_line_MHz": 4.2}}}, "ground_state": {"method": "r²SCAN", "program": "dft", "energy_above_hull_meV_per_atom": 86, "magnetic_order": "none"}, "notes_on_the_results": {"notes": ["At Au1, a coarser mesh of k-points changes the gradient by 7%.", "At Au2, a coarser mesh of k-points changes the gradient by 10%.", "By Löwdin's projections in the DFT code, Au1's d orbitals hold 9.53 electrons, and dxy + dx²−y² − (dxz + dyz)/2 − dz² is +0.04, with z along the axis of Vzz; Au2's d orbitals hold 9.56 electrons, and dxy + dx²−y² − (dxz + dyz)/2 − dz² is −0.02, with z along the axis of Vzz. These counts move charge from anions to cations, so they compare only between sites with like neighbours, and to about 0.03 electron. A positive imbalance makes Vzz more positive, but uneven p orbitals, which aren't counted, often outweigh it.", "The gradient at Au1 and Au2 is less sure than the known error says. Those of linear gold(I) were 11 to 38% too small, and those of square-planar gold(III) up to 1.9 mm/s off, most of all where the measured one is near zero.", "At Ca, Al1, Al2 and Al3, a coarser mesh of k-points may change the gradient by up to a quarter, or by 0.04 × 10²¹ V/m² where it is small.", "Where the asymmetry is near 1, Vzz's sign and axis say little.", "The remaining notes are on the crystal's structure and ground state.", "Another structure of this formula, one from Alexandria in space group C2/m too but with its atoms arranged differently, lies 63 meV per atom below the crystal."]}, "run_times": {"this_property": ["r²SCAN single point with electric field gradients (12 atoms, 864 k-points): 99 s on 4 vCPUs (Intel Xeon).", "r²SCAN single point with electric field gradients on a coarser k-mesh as a check (12 atoms, 432 k-points): 92 s on 4 vCPUs (Intel Xeon).", "r²SCAN single point (12 atoms, 432 k-points): 15 s on 16 vCPUs (Intel Xeon).", "Together these used 17 vCPU-minutes."]}}